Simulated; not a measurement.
{"formula": "CdGa2SnAs4", "space_group": "I-42m", "property": "refractive index and optical absorption", "method": {"name": "r²SCAN+rVV10 by independent particles, moved to HSE06's gap, without excitons, local fields, phonons or spin–orbit coupling", "program": "dft", "known_error": "In our tests on 54 crystals with direct gaps over 1.2 eV, it missed the refractive index measured below the gap by 3% on average, while Abbe numbers were about a quarter too high, and absorption near the edge was often only half the measured."}, "notes": ["The remaining notes are on the crystal's structure and ground state.", "The ground state's two gaps alone don't show whether spin–orbit coupling has inverted the bands.", "With spin–orbit coupling a gap in r²SCAN+rVV10 is usually too narrow, unless the bands are inverted, so it needn't be nearer the real one than the gap without."], "caution": "Some of these results are doubtful; see the notes after them.", "structure": {"cell": {"a": 5.852, "c": 11.735}, "sites": [["Cd", "2a", 0, 0, 0], ["Ga", "4d", 0, 0.5, 0.25], ["Sn", "2b", 0, 0, 0.5], ["As", "8i", 0.2502, 0.2502, 0.1346]], "relaxed_in": "r²SCAN+rVV10", "starting_structure": "a calculated one from the Alexandria database"}, "values": {"refractive_index_at_long_wavelengths": 3.51, "electronic_permittivity": 12.3, "refractive_index_at_589_nm": 4.25, "refractive_index_at_589_nm_by_polarisation": {"across c": 4.26, "along c": 4.22}, "birefringence_at_long_wavelengths": 0.005, "birefringence_at_589_nm": 0.047, "abbe_number": null, "onset_of_direct_absorption_at_1_per_μm_eV": 0.74, "onset_above_band_gap_eV": 0.1, "onset_of_direct_absorption_at_10_per_μm_eV": 2.0, "direct_absorption_at_589_nm_per_μm": 13, "efficiency_of_an_ideal_solar_cell_0.5_μm_thick_by_direct_absorption_percent": 18.8}, "ground_state": {"method": "r²SCAN+rVV10", "program": "dft", "energy_above_hull_meV_per_atom": 24, "magnetic_order": "none"}, "notes_on_the_results": {"notes": ["Every transition is moved up by 0.36 eV, which makes the least direct gap 0.63 eV, as in HSE06. That is also its band gap.", "The transition across r²SCAN+rVV10's least direct gap, at Γ, is allowed: its Kane energy 2|p|²/m is 9.1 eV, as a mean over polarisations (14 across c and 0.00 along c). That is summed over the 2 transitions within about 0.03 eV of the lowest.", "Some polarisation reaches 1 per μm at 0.68 eV, and at 0.86 eV all of them do, a spread of 0.18 eV. By axis, it is first reached at 0.68 eV across c and 0.86 eV along c.", "Up to 8 eV, the mean ε₂, smoothed, has peaks of 11 at 2.5 eV and 19 at 4.5 eV.", "Light of 589 nm lies above the direct gap, so the index there is the real part of a complex one, which we haven't tested and which can change fast with the wavelength. The mean index doesn't rise from 656 nm to 486, where it is 3.99 and 3.76, so it has no Abbe number.", "Sunlight (AM1.5G) offers 61.2 mA/cm² above the band gap of 0.63 eV, of which a film 500 nm thick on a mirror, with no reflection at its front, absorbs 56.9. With only the radiative loss of a perfect absorber with that gap, a film's efficiency would be 18.8%. That is as uncertain as the absorption near the edge.", "The shift exceeds the gap that it corrects, so the strength of the absorption near the edge is uncertain.", "Spin–orbit coupling, which is left out, narrows the least direct gap by 0.12 eV, and may move the onsets by as much.", "The onsets share the error of HSE06's gap. In our tests on 27 semiconductors to which it gave under 1 eV, HSE06 missed the measured gap by 0.2 eV on average.", "The remaining notes are on the crystal's structure and ground state.", "In r²SCAN+rVV10, a gap as narrow as this crystal's is often half the real one, or less."]}, "run_times": {"this_property": ["HSE06 single point (8 atoms, 75 k-points): 38 s on 16 vCPUs (AMD EPYC).", "HSE06 single point with band energies (8 atoms, 75 k-points, bands at 3 k-points): 85 s on 16 vCPUs (AMD EPYC).", "r²SCAN+rVV10 single point with independent-particle optics, 2 runs (8 atoms, 144 k-points): 19 s (1 k-point for the optics, 11 empty bands) and 6.1 min (38 empty bands) on 4 vCPUs (AMD EPYC).", "Together these used 58 vCPU-minutes."]}}